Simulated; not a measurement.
{"what": "Modifying a surface, as before an etch: added O, on bare CoSi₂(111), ending in a Si–Co–Si trilayer", "coverage": "9 O atoms in the cell, which is 8.2 per nm², or 1 for each (1×1) cell of the unreconstructed face", "series": "The coverage changes, through 1, 4, 9, 14, 18 and 27 in the cell.", "method": "Plane-wave PAW DFT in our DFT code, with a smooth cutoff centred on 570 eV, a shifted 3×3 mesh, a dipole correction, and Gaussian smearing of 0.2 eV, extrapolated to zero. Slabs and gases were relaxed in r²SCAN+rVV10. RPBE and rev-vdW-DF2 are single points on the r²SCAN+rVV10 structures and lattice, and of those only rev-vdW-DF2 has dispersion. The cell keeps the untreated lattice, so a modified layer can be strained. Energies have no zero-point, thermal or spin–orbit terms, and none is a barrier. Each slab's energy had a search for lower electronic states, spin-polarised ones included. Each gas is the lowest of a few shapes, in each functional's own lowest spin, which needn't be the measured ground state.", "starting_surface": "Co₂₇Si₅₄, over 109.8 Å². The slab was cut from the bulk crystal, with 3 Si–Co–Si trilayers. The lowest is held at the bulk's places.", "search": "Basin hopping with short anneals, on the learned potentials PET-MAD-XS and PET-MAD-S (1.6), which have no spin, tried 15,161 structures, with the added atoms on the surface, in its bonds and beneath it. From the lowest, 200 more were tried on another learned potential. The lowest structures at a neighbouring coverage (after a further search) and with other added elements were also tried here, first on a learned potential. The surface's own atoms could move, but none was added or lost. A structure didn't count if a molecule had come off, if two like added atoms had bonded, if one lay among the held atoms, or if it stood over 6 Å above the starting top. DFT calculated 23 of them and relaxed 8, with PET-MAD-S choosing the optimiser's steps. DFT ranked them without spin, apart from the few that had a search for lower states, and then tried 21 of the others again with spin. The lowest in this cell needn't be the real surface's form, nor one that it can reach.", "known_errors": "This surface's values haven't been checked against measurements. On elemental metals, r²SCAN+rVV10 overbound 14 measured adatoms by a mean 12% of their bonds (0.41 eV), and RPBE erred by 5%. Against nine measured enthalpies of reactions among main-group gases, the bare electronic energies were off by a mean 2% (0.16 eV) in r²SCAN+rVV10, 8% in RPBE, 5% in rev-vdW-DF2 and 2% in HSE06. Against four of tungsten's fluorides, which also lack spin–orbit coupling, r²SCAN+rVV10 overbound by a mean 7% (0.9 eV). Removal energies haven't been checked against measurements, and aren't etch rates. They can jump by several eV between coverages, with how well the hole heals. Of about 1,600 whose remaining atoms another calculation also reached, a fifth were over 10% lower with the rest in its lowest known form. RPBE's removal energies can be far below the others'. In one test each on Si, TiN and HfO₂, relaxing the slabs in RPBE at its own volume raised them by 1, 5 and 19% (up to 0.65 eV), which closed under a fifth of that difference. A second search, twice as hard and from another seed, ended over 0.05 eV a cell above or below the first in 3 of 78 plain overlayers, and in 33 of 76 rebuilt layers. Those 33 differed by a median 3% of the mean reaction energy (0.04 eV), and four by over 10%. On the same structures and one k-point, VASP differed from our DFT code by a mean 0.7% in both 173 reaction energies (0.01 eV) and 100 removal energies (0.03 eV). Lower structures can still have been missed. A rebuilt layer's shift of levels depends on the structure that its search ended in, which all the methods share. In 76 such layers a second search moved it by a mean 22% (0.24 eV) in r²SCAN+rVV10, and by up to 2 eV, with a change of sign. It moved 78 plain overlayers' shifts by a mean 4%, and seven of those by 0.05 to 0.5 eV. ", "lowest_structure_in_r²SCAN+rVV10": "Back bonds broken in the cell: 15. Added atoms that lie beneath a neighbour: 1. Atoms other than H, N, O, S and halogens that lie over 1.2 Å from the starting places that they best match: 3 Co (up to 2.5 Å) and 3 Si (up to 4.6 Å). New bonds among the surface's own atoms: 9 Co–Si.", "reaction_energies_eV (negative is downhill)": [{"reaction": "1/2 O₂(g) → O(surface)", "mean_from_the_starting_surface": {"r²SCAN+rVV10": -3.88, "RPBE": -3.22, "rev-vdW-DF2": -3.66}, "methods_on_its_sign": "they agree", "mean_from_4_to_9_in_the_cell": {"r²SCAN+rVV10": -4.03, "RPBE": -3.31, "rev-vdW-DF2": -3.79}}, {"reaction": "O(g) → O(surface)", "mean_from_the_starting_surface": {"r²SCAN+rVV10": -6.71, "RPBE": -6.12, "rev-vdW-DF2": -6.74}, "methods_on_its_sign": "they agree"}, {"reaction": "H₂O(g) → O(surface) + H₂(g)", "mean_from_the_starting_surface": {"r²SCAN+rVV10": -1.4, "RPBE": -0.86, "rev-vdW-DF2": -1.23}, "methods_on_its_sign": "they agree"}], "taking_off_an_atom": {"about": "The energy to take one atom of the surface into the gas, alone or with ligands from within 5 Å. PET-MAD-S ranked up to 12 unlike atoms that have enough within that reach, mostly with only their own and the nearest others, and DFT relaxed what the easiest of those left behind. That had no further search, so each value is an upper bound on its reaction's energy in this cell. A lone atom was taken from a modified site. Bonds and moves are net changes, since a like atom can drop into the hole. Only these products were tried.", "from_this_surface": [{"leaves_as": "CoO(g)", "its_unpaired_electrons_in_r²SCAN+rVV10": 3, "energy_eV": {"r²SCAN+rVV10": 8.07, "RPBE": 6.89, "rev-vdW-DF2": 7.87}, "methods_on_the_sign": "they agree", "bonds_cut": {"Co–Si": 6, "Si–O": 2}, "net_bonds_gained_by_the_rest": {"Si–Si": 1}, "its_ligands": "It had none of its 1 ligand, and took 1 from other atoms.", "atoms_tried": 8, "largest_move_of_the_rest_Å": 0.72}, {"leaves_as": "SiO(g)", "its_unpaired_electrons_in_r²SCAN+rVV10": 0, "energy_eV": {"r²SCAN+rVV10": 3.88, "RPBE": 2.44, "rev-vdW-DF2": 3.13}, "methods_on_the_sign": "they agree", "bonds_cut": {"Co–Si": 3, "Si–Si": 1, "Si–O": 1}, "net_bonds_gained_by_the_rest": {"Co–Si": 1}, "its_ligands": "It had 1 of its 1 ligand already.", "atoms_tried": 12, "largest_move_of_the_rest_Å": 0.49}], "from_the_starting_surface": [{"leaves_as": "Co(g)", "its_unpaired_electrons_in_r²SCAN+rVV10": 3, "energy_eV": {"r²SCAN+rVV10": 6.18, "RPBE": 5.77, "rev-vdW-DF2": 6.63}, "methods_on_the_sign": "they agree", "bonds_cut": {"Co–Si": 7}, "atoms_tried": 1, "largest_move_of_the_rest_Å": 0.15}]}, "the_modified_layer": {"about": "All in r²SCAN+rVV10, as means over each group. For the surface's own atoms, two numbers are the values before and after the modification. Bonds are judged by distance. A back bond joins two of the starting surface's atoms, other than H and terminal groups, and counts as broken once it's 25% longer or another atom has gone into it. ICOHP (more negative for a stronger covalent bond, and not a bond energy) and the bond order ICOBI come from our DFT code's own, still provisional projection, and compare only between bonds of the same elements. Bader's charges are left out where their basins are in doubt. Löwdin's depend on the projection, and show only trends.", "added_atoms": [{"atoms": "8 O, bonded to 2 Si", "height_over_those_Å": 0.77, "Bader_charge_e": -1.67, "Löwdin_charge_e": -0.77, "O–Si": {"length_Å": 1.656, "range_Å": [1.62, 1.71], "ICOHP_eV": -8.13, "ICOBI": 0.73}}, {"atoms": "1 O, bonded to 2 Si, with at least one of those over 0.6 Å above it", "height_over_those_Å": 0.18, "Bader_charge_e": -1.7, "Löwdin_charge_e": -0.79, "O–Si": {"length_Å": 1.656, "ICOHP_eV": -8.06, "ICOBI": 0.7}}], "lowest_and_highest_added_atom_over_the_starting_top_Å": [-0.24, 1.82], "mean_distance_to_the_nearest_like_added_atom_Å": {"O": 2.61}, "the_surface's_atoms": [{"atoms": "3 Si, bonded to 1 O of the added atoms", "rise_Å": 0.2, "Bader_charge_e": [0.41, 1.29], "change_of_Löwdin_charge_e": 0.61, "back_bonds_an_atom": {"before": 3.0, "kept": 2.7, "broken": 0.3, "new": {"Si": 1.0}}, "kept_back_bonds": {"to": "Co", "length_Å": [2.264, 2.304], "ICOHP_eV": [-2.43, -2.22], "ICOBI": [0.438, 0.393]}}, {"atoms": "3 Si, bonded to 2 O of the added atoms", "rise_Å": 0.27, "Bader_charge_e": [0.46, 2.02], "change_of_Löwdin_charge_e": 1.02, "back_bonds_an_atom": {"before": 3.3, "kept": 1.3, "broken": 2.0, "new": {"Si": 0.3}}, "kept_back_bonds": {"to": "Co", "length_Å": [2.283, 2.209], "ICOHP_eV": [-2.12, -2.83], "ICOBI": [0.359, 0.474]}}, {"atoms": "3 Si, bonded to 3 O of the added atoms", "rise_Å": 1.11, "Bader_charge_e": [0.41, 2.69], "change_of_Löwdin_charge_e": 1.46, "back_bonds_an_atom": {"before": 3.0, "kept": 0.7, "broken": 2.3, "new": {"Co": 0.3}}, "kept_back_bonds": {"to": "Co", "length_Å": [2.263, 2.257], "ICOHP_eV": [-2.43, -3.14], "ICOBI": [0.439, 0.545]}}], "broken_back_bonds_in_the_cell": 15}, "levels_eV": {"work_function_before_and_after": {"r²SCAN+rVV10": [5.33, 5.42], "RPBE": [5.05, 5.18], "rev-vdW-DF2": [5.3, 5.49]}, "its_change": {"r²SCAN+rVV10": 0.09, "RPBE": 0.13, "rev-vdW-DF2": 0.19}}, "other_structures": {"others_that_r²SCAN+rVV10_relaxed_to_within_0.01_to_0.2_eV_a_cell": 1, "some_with_other_sites_or_bonds (which needn't be the next lowest)": [{"r²SCAN+rVV10_energy_above_this_one_eV_a_cell": 0.02, "added_atoms": "7 O bonded to 2 Si; 2 O bonded to 2 Si, with at least one of those over 0.6 Å above it. Broken bonds of the surface's own: 27. New ones: 28."}]}, "structure": {"about": "Relaxed in r²SCAN+rVV10, in Cartesian Å, and without its 36 deepest atoms.", "cell": [[11.259, 0.0, 0.0], [-5.629, 9.75, 0.0], [0.0, 0.0, 27.0]], "added": ["O 7.96 2.57 11.41", "O -0.69 2.01 11.35", "O 6.15 4.50 11.17", "O -4.51 9.62 11.17", "O 5.24 2.08 11.15", "O -1.59 4.66 11.13", "O 4.16 9.16 11.09", "O 3.40 3.19 9.43", "O 4.44 5.49 9.35"], "others": ["Si 9.42 3.05 10.77", "Si -0.28 0.57 10.66", "Si 6.55 2.97 10.65", "Si -3.55 8.76 10.11", "Si 5.96 5.57 9.97", "Si 4.34 1.89 9.78", "Si -1.80 5.49 9.67", "Si -0.30 8.59 9.65", "Si 3.54 9.08 9.58", "Co -3.82 6.80 9.08", "Co 3.62 0.02 8.97", "Co 0.10 6.56 8.75", "Co 1.61 8.94 8.60", "Co 9.18 3.32 8.56", "Si 2.38 6.96 8.44", "Co 10.70 0.59 8.44", "Co 6.69 2.69 8.40", "Si 3.59 4.42 8.38", "Si 8.47 1.21 8.27", "Si 7.52 4.72 8.25", "Si 5.86 8.07 8.15", "Si 1.70 0.89 8.13", "Si -0.19 4.34 8.13", "Si 5.64 0.75 8.10", "Si -1.90 7.60 8.10", "Co 3.77 8.42 7.42", "Co 1.76 5.20 7.39", "Si -3.77 6.57 6.66", "Si 5.52 3.31 6.64", "Si 3.73 0.00 6.64", "Si -0.12 6.50 6.50", "Si 1.84 3.16 6.46", "Si 1.80 9.71 6.42", "Si 3.81 6.47 6.37", "Si -1.77 3.24 6.35", "Si 0.07 0.02 6.34", "Co 3.71 4.35 6.04", "Co 7.53 4.28 6.00", "Co 1.85 7.53 6.00", "Co 9.38 1.02 5.99", "Co 5.64 1.13 5.87", "Co 5.63 7.61 5.85", "Co 1.92 1.09 5.84", "Co -1.90 7.59 5.83", "Co 0.04 4.34 5.79"]}, "run_times": ["r²SCAN+rVV10 relaxation of the starting surface in our DFT code, with other functionals' single points (81 atoms): 1,165 s on 16 vCPUs (AMD EPYC).", "r²SCAN+rVV10 relaxations of a gas in our DFT code, with other functionals' single points, 7 runs (1 to 3 atoms): 29 to 3,318 s each on 8 vCPUs (AMD EPYC).", "relaxations with the treatment undone, on the learned potential PET-MAD-S (1.6): 28 s on 32 vCPUs (Intel Xeon 6975P-C).", "r²SCAN+rVV10 relaxations of the surfaces that products leave behind, in our DFT code, with other functionals' single points, 2 runs (80 to 88 atoms): 651 to 2,494 s each on 32 vCPUs (Intel Xeon).", "basin hopping on the learned potentials PET-MAD-XS and PET-MAD-S (1.6), 3 runs (90 atoms): 1,220 to 2,500 s each on 16 vCPUs (AMD EPYC).", "random changes to structures, with no calculation: 5 s on 4 vCPUs (Intel Xeon).", "relaxations with a learned potential, and not DFT, 4 runs (90 atoms): 1 to 33 s each on one shared H100.", "r²SCAN+rVV10 relaxations of a coverage's candidates in our DFT code, with other functionals' single points, 4 runs (90 atoms): 837 to 9,189 s each on 32 vCPUs (AMD EPYC, Intel Xeon)."]}